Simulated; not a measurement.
{"step": "Ir(acac)2* + H* → Ir(acac)* + Hacac*", "abbreviations": {"Hacac": "acetylacetone (enol), C5H8O2", "acac": "acetylacetonate, C5H7O2"}, "face": "Ir(100)", "about": "Part of a network of reactions for the thermal atomic layer deposition of Ir on itself. The slab was cut from the crystal at rev-vdW-DF2's lattice (a = 3.859 Å), and is 7.7 Å thick, with its lowest 60% of atoms held. In rev-vdW-DF2 its surface energy is 22% above that of the lowest face that was tried, (111). In rev-vdW-DF2's tests of this slab with Cl, CO and an adatom, a finer k-mesh than the energies' moved an energy of adsorption by up to 0.009 eV (0.5%), a wider cell (where the site was the same) by 0.02 eV (0.9%), and more held layers by 0.06 eV (3.3%), where the percentages are of those energies' mean size. This face is as it was cut. A real clean Ir(100) takes on a denser, nearly hexagonal top layer, which many adsorbates undo, and which wasn't calculated.", "method": "Plane-wave PAW DFT in our DFT code. rev-vdW-DF2 made the structures and vibrations, from starts that learned potentials proposed, and r²SCAN+rVV10, optB88-vdW and RPBE are single points on those structures. optB88-vdW is close kin to rev-vdW-DF2, so their agreement shows little, and RPBE has no dispersion, so it binds large fragments too weakly. A star marks what is adsorbed. Each fragment is alone in its cell on a clean face, where a film that grows is crowded and rough. Energies are electronic, with no zero-point energy unless they say so. The slab is Ir125, with its lowest 75 atoms held, in a cell of 1.86 nm² by 25 Å, with a dipole correction. Its k-mesh is 2×2 shifted for structures and 3×3 shifted for energies, which are extrapolated from a Gaussian smearing of 0.2 eV. Each energy had a search for lower electronic states. rev-vdW-DF2's also tested for a magnet, and the other methods have spin only where it found one. Wavenumbers are with the slab held still, so by the reduced mass the stretch of a bond to one of its atoms is too low, by up to about half where that atom is much the lighter. Reactants and products are each at their lowest found, and apart, from runs that aren't among those timed here. Atoms count as bonded within 1.22 times the sum of their covalent radii plus 0.1 Å, and hollows of different stacking aren't told apart.", "search": "The learned potential PET-MAD began 64 scans, and refined the lowest. Another learned potential climbed from 32 copies of the lowest tops. A second search began from a low pose of Ir(acac)2* that DFT had relaxed. DFT tried 1 of the lowest paths, and a lower one may exist. Moves between sites and conformers are taken to be faster than the step. One calculator jumped between all these structures, which is the likely cause of any warning on its trajectory's energy.", "known_errors": ["Against 15 barriers of small molecules on Ru, Rh, Ir and NiAl, derived from measurements (three are those of functionals that match molecular beams, one of them RPBE), the mean absolute error was 0.41 eV (46% of the mean size) in rev-vdW-DF2, 0.50 (55%) in r²SCAN+rVV10, 0.35 (39%) in optB88-vdW and 0.16 (18%) in RPBE. On average rev-vdW-DF2 put the 7 from the gas 0.56 eV (77%) too low, the 5 splittings on the surface 0.29 eV (31%) too low and the 3 recombinations 0.28 eV (22%) too high. In rev-vdW-DF2, 29 differences between them of over 0.2 eV (0.87 on average) were 58% off, and 86% had the right sign. So rev-vdW-DF2 missed our pass mark (0.2 eV and 25%, with differences under 50% off and 85% right in sign). RPBE met it. Trends between faces are barely tested. No measured case had a halogen, a precursor or a large ligand, or was on Mo or a silicide.", "In all 26 whole reactions that were checked against tabulated enthalpies (of metal halides, carbonyls and RuO₄), all four methods put the way from the gaseous precursor to the film too far uphill, by a mean 1.6 to 1.9 eV a molecule (47% to 57% of the mean size). Their spread doesn't show this error, and how it's shared among the steps is unknown.", "A random 162 steps were searched again on PET-MAD alone, about three times as hard and from another seed. In rev-vdW-DF2 its top was over 0.1 eV lower (about 14% of a typical barrier) in 24, and that much higher in 11. Only 10 of the lower ones were converged saddles that lead to the products, and those were at most 0.5 eV lower.", "As a test of the program alone, VASP made r²SCAN+rVV10 single points on the same structures for 1099 steps of smaller fragments without spin. Its barriers differed from our DFT code's by a mean 0.004 eV (0.6% of their mean size), and by at most 0.03."], "outcome": "The top is a saddle that was converged on DFT's forces, with a negative curvature along its mode. DFT relaxations from its two sides gave the structures before and after it. Those could stop at 0.05 eV/Å, so either may be a shelf and no true minimum. It's the highest point of a path of several stages, not all of which DFT followed. The saddle's mode hardly changes the reacting Ir–O or O–H distance, so it's mainly another motion, such as a turn, a slide or an approach to the slab.", "reaction_energy_eV": {"rev-vdW-DF2": -0.25, "r²SCAN+rVV10": -0.25, "optB88-vdW": -0.17, "RPBE": -0.18, "range": "0.08 eV, 38% of their mean size (0.08 eV without RPBE)", "signs": "agree"}, "in_rev-vdW-DF2": {"apart": {"Ir(acac)2*": "Ir to 4 Ir; C to 1 Ir (×4); O to 1 Ir; O to 2 Ir", "H*": "H to 2 Ir", "Ir(acac)*": "Ir to 4 Ir; C to 1 Ir (×3); O to 1 Ir", "Hacac*": "C to 1 Ir (×2); O to 1 Ir (×2); C to 2 Ir"}, "along_the_path": {"before": {"eV_against_the_top_on_the_structures_mesh": -0.85, "parting_Ir1–O7_Å": 2.01, "forming_O15–H30_Å": 0.99, "bonded": "Ir to 1 Ir; C to 1 Ir (×4); O to 1 Ir"}, "top": {"eV_against_the_top_on_the_structures_mesh": 0.0, "parting_Ir1–O7_Å": 2.07, "forming_O15–H30_Å": 0.99, "bonded": "Ir to 3 Ir; C to 1 Ir (×4); O to 1 Ir"}, "after": {"eV_against_the_top_on_the_structures_mesh": -0.86, "parting_Ir1–O7_Å": 2.52, "forming_O15–H30_Å": 0.98, "bonded": "Ir to 4 Ir; C to 1 Ir (×4); O to 1 Ir"}}, "at_the_top": {"bonds_to_the_slab_Å": {"Ir1–Ir(s)": [2.44, 2.86, 2.93], "C6–Ir(s)": [2.2], "O7–Ir(s)": [2.09], "C8–Ir(s)": [2.22], "C10–Ir(s)": [2.12], "C22–Ir(s)": [2.22]}, "own_bonds_Å": {"C2–C6": 1.51, "Ir1–O7": 2.07, "C6–O7": 1.41, "C6–C8": 1.44, "C8–C10": 1.49, "C10–C11": 1.52, "Ir1–O15": 2.29, "C10–O15": 1.47, "C16–C20": 1.5, "Ir1–O21": 2.0, "C20–O21": 1.29, "C20–C22": 1.46, "C22–C24": 1.49, "C24–C25": 1.49, "Ir1–O29": 2.18, "C24–O29": 1.26}, "bader_charge_e": 0.01, "bader_charges_e": {"Ir1": 0.84, "C2": 0.04, "C6": 0.4, "O7": -0.95, "C8": -0.08, "C10": 0.3, "C11": 0.02, "O15": -0.99, "C16": 0.02, "C20": 0.72, "O21": -1.04, "C22": -0.12, "C24": 0.84, "C25": -0.0, "O29": -1.06}, "work_function_eV": {"clean": 5.81, "with_it": 4.55}, "d_band_centre_of_the_bonded_atoms_when_clean_eV": -2.03, "largest_move_of_a_slab_atom_Å": 0.24, "wavenumbers_cm-1": "10i 39 58 81 88 98 103 114 136 158 163 179 182 187 211 221 241 247 252 259 267 289 303 306 351 376 397 447 450 457 492 507 569 575 589 599 665 669 721 775 848 850 878 919 953 976 979 990 992 1002 1010 1012 1024 1093 1109 1151 1206 1240 1269 1307 1327 1342 1344 1349 1381 1386 1388 1402 1407 1412 1415 1416 1422 1433 1521 2810 2890 2910 2913 2950 2954 2971 2972 2987 3002 3023 3032 3044 3063 3454"}}, "notes": ["Whatever has over nine atoms other than H is in a wider cell than the rest. Each energy is taken against its own cell's clean slab."], "run_times": ["a search for a fragment's poses with the learned potential PET-MAD (154 atoms): 1,747 s on 16 vCPUs (AMD EPYC).", "a search for a step's saddles with the learned potential PET-MAD, 2 runs (155 atoms): 3,808 to 11,893 s each on 16 vCPUs (Intel Xeon).", "rev-vdW-DF2 search for a saddle and its ends in our DFT code, with the learned potential PET-MAD choosing the steps, 2 runs (155 atoms): 3,265 to 7,302 s each on 16 vCPUs (AMD EPYC, Intel Xeon).", "rev-vdW-DF2 relaxation of a slab in our DFT code (125 atoms): 186 s on 16 vCPUs (Intel Xeon).", "a run of our DFT code that needed more memory, 2 runs (125 to 155 atoms): 450 to 949 s each on 16 vCPUs (Intel Xeon).", "rev-vdW-DF2 single point on a slab in our DFT code, with a search for lower electronic states, 2 runs (125 to 155 atoms): 863 to 1,227 s each on 32 vCPUs (Intel Xeon).", "r²SCAN+rVV10 single point on a slab in our DFT code, with a search for lower electronic states, 2 runs (125 to 155 atoms): 405 to 1,243 s each on 16 vCPUs (AMD EPYC, Intel Xeon).", "optB88-vdW single point on a slab in our DFT code, with a search for lower electronic states, 2 runs (125 to 155 atoms): 155 to 274 s each on 16 vCPUs (AMD EPYC).", "RPBE single point on a slab in our DFT code, with a search for lower electronic states, 2 runs (125 to 155 atoms): 215 to 231 s each on 16 vCPUs (Intel Xeon).", "rev-vdW-DF2 single point on a slab in our DFT code, with a search for lower electronic states (125 atoms): 291 s on 16 vCPUs (Intel Xeon).", "searches for saddles and their ends with a learned potential, and not DFT (155 atoms): 22 s on one shared H100.", "rev-vdW-DF2 force constants of an adsorbate by finite differences in our DFT code, 5 runs (155 atoms): 1,472 to 4,548 s each on 16 vCPUs (AMD EPYC, Intel Xeon)."]}